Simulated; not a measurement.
{"formula": "Ag3Au3Zn10", "space_group": "P-62m", "property": "Mössbauer parameters", "of": {"nucleus": "197Au"}, "method": {"name": "r²SCAN", "program": "dft", "known_error": "Those of linear gold(I) were 11 to 38% too small, and those of square-planar gold(III) up to 1.9 mm/s off, most of all where the measured one is near zero."}, "notes": ["Spin–orbit coupling is left out, which can move the gradients at and beside Au. In our tests it moved some heavy elements' by next to nothing, and Bi's in Bi₂Se₃ by over half.", "The line was fitted to shifts from −1.47 to +2.45 mm/s, so one outside that range may be further off."], "values": {"sites": {"Au": {"isomer_shift_mm_per_s": null, "quadrupole_splitting_mm_per_s": -0.97, "Vzz_1e21_V_per_m2": -8.84, "asymmetry": 0.43, "Vzz_axis": "at right angles to c (towards a neighbouring Zn)"}}}, "structure": {"cell": {"a": 7.632, "c": 5.079}, "sites": [["Ag", "3f", 0.4003, 0, 0], ["Au", "3g", 0.617, 0, 0.5], ["Zn", "3f", 0.7935, 0, 0], ["Zn", "3g", 0.2461, 0, 0.5], ["Zn", "4h", "1/3", "2/3", 0.2512]], "relaxed_in": "r²SCAN", "starting_structure": "a calculated one from the Alexandria database"}, "ground_state": {"method": "r²SCAN", "program": "dft", "energy_above_hull_meV_per_atom": 82, "magnetic_order": "none"}, "notes_on_the_results": {"notes": ["The parameters are for atoms at rest. Velocities are for the γ ray of 77.3 keV. The splitting has the sign of eQVzz, for the ground level's tabulated quadrupole moment Q of +547 mb (Stone, IAEA, INDC(NDS)-0833, 2021).", "At Au the isomer shift comes out as +3.66 mm/s.", "By Löwdin's projections in the DFT code, Au's d orbitals hold 9.77 electrons, and dxy + dx²−y² − (dxz + dyz)/2 − dz² is +0.02, with z along the axis of Vzz. These counts move charge from anions to cations, so they compare only between sites with like neighbours, and to about 0.03 electron. A positive imbalance makes Vzz more positive, but uneven p orbitals, which aren't counted, often outweigh it.", "The isomer shift is against a source in Pt, from the density at the nucleus by a straight line that is fitted to the measured shifts of 12 sites. It misses those by nearly a fifth of their range, so the shift isn't given as a value."]}, "run_times": {"this_property": ["r²SCAN single point with electric field gradients (16 atoms, 1,053 k-points): 1.7 min on 4 vCPUs (Intel Xeon).", "r²SCAN single point with electric field gradients on a coarser k-mesh as a check (16 atoms, 490 k-points): 97 s on 4 vCPUs (Intel Xeon).", "r²SCAN single point (16 atoms, 490 k-points): 2.5 min on 4 vCPUs (Intel Xeon).", "Together these used 23 vCPU-minutes."]}}